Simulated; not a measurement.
{"formula": "YAgSnSe3", "space_group": "Cmcm", "property": "effective masses", "method": {"name": "r²SCAN without spin–orbit coupling or phonons, as the bare bands' conductivity masses, averaged over each edge's carriers at 300 K", "program": "The DFT code and BoltzTraP2 26.3.1", "known_error": "In our tests against HSE06 with spin–orbit coupling, r²SCAN's mean masses were 8% off for the electrons of 12 semiconductors and 13% off for the holes of nine, which were mostly too light."}, "notes": ["A carrier's mass is the harmonic mean over directions.", "The distance to the next band is the least at one k-point, among the states within 0.1 eV of the edge.", "Spin–orbit coupling on its heavy atoms can change the masses markedly.", "Coordinates of k are in the reciprocal axes of the conventional cell.", "The remaining notes are on the crystal's structure and ground state.", "r²SCAN puts Cu's and Ag's filled d levels too high, so such a compound's gap is typically 0.6 to 1.1 eV too narrow, and can close."], "values": {"electron_mass_mₑ": 0.43, "electron_masses_by_direction_mₑ": {"along b": 0.32, "along a": 0.39, "along c": 0.76}, "electron_density_of_states_mass_mₑ": 1.1, "effective_density_of_conduction_states_at_300_K_per_cm3": 2.9e+19, "conduction_bottom_at": "zone-boundary point k = (0.5, 0.5, 0)", "distance_to_the_next_conduction_band_eV": 0.52, "hole_mass_mₑ": 0.96, "hole_masses_by_direction_mₑ": {"along b": 0.56, "along a": 0.92, "along c": 4.2}, "hole_density_of_states_mass_mₑ": 1.3, "effective_density_of_valence_states_at_300_K_per_cm3": 3.9e+19, "valence_top_at": "Γ", "distance_to_the_next_valence_band_eV": 0.0}, "structure": {"cell": {"a": 4.114, "b": 13.544, "c": 10.736}, "sites": [["Ag", "4c", 0, 0.4705, 0.25], ["Y", "4a", 0, 0, 0], ["Sn", "4c", 0, 0.7569, 0.25], ["Se", "4c", 0, 0.0962, 0.25], ["Se", "8f", 0, 0.3569, 0.0562]], "relaxed_in": "r²SCAN", "starting_structure": "a calculated one from the Open Quantum Materials Database"}, "ground_state": {"method": "r²SCAN", "program": "dft", "energy_above_hull_meV_per_atom": 91, "magnetic_order": "none"}, "run_times": {"this_property": ["r²SCAN single point with band energies (12 atoms, 48 k-points, bands at 42 k-points): 12 s on 4 vCPUs (AMD EPYC).", "r²SCAN single point with band energies, 5 runs (12 atoms, 48 k-points): from 16 s (bands at 227 k-points) to 25 s (bands at 320 k-points) on 16 vCPUs (AMD EPYC), summing to 94 s.", "BoltzTraP2, band interpolation and Boltzmann transport (12 atoms, 5 bands, 745 irreducible k-points): 16 s on 4 vCPUs (Intel Xeon).", "Together these used 27 vCPU-minutes."]}}